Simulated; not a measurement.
{"formula": "CaMg15", "space_group": "P-6m2", "property": "plasma frequency and Fermi velocity", "method": {"name": "r²SCAN", "program": "The DFT code and BoltzTraP2 26.3.1", "known_error": "In our tests on 28 metals, its plasma frequencies missed the measured ones by 13% in the median and were mostly too high, most of all in the magnets Fe and FeSn, at 1.7 and 2.6 times the measured."}, "notes": ["BoltzTraP2 interpolated the bands from 2002 irreducible k-points. The sums over the Fermi surface are at 300 K, without spin–orbit coupling. The plasma frequency is Drude's, unscreened. All electrons are taken to have one mean free path λ, which isn't calculated. Correlations that make electrons heavier are left out."], "values": {"plasma_frequency_eV": 5.29, "rms_fermi_velocity_1e5_m_per_s": 7.44, "resistivity_times_mean_free_path_1e-16_ohm_m2": 13.9, "lowest_plasma_frequency_eV": 4.45, "highest_plasma_frequency_eV": 5.67, "resistivity_times_mean_free_path_along_best_axis_1e-16_ohm_m2": 12.4, "resistivity_times_mean_free_path_along_worst_axis_1e-16_ohm_m2": 18.4}, "structure": {"cell": {"a": 6.486, "c": 10.42}, "sites": [["Ca", "1a", 0, 0, 0], ["Mg", "1b", 0, 0, 0.5], ["Mg", "2h", "1/3", "2/3", 0.2438], ["Mg", "3j", 0.5044, 0.4956, 0], ["Mg", "3k", 0.4983, 0.5017, 0.5], ["Mg", "6n", 0.8317, 0.1683, 0.2572]], "relaxed_in": "r²SCAN", "starting_structure": "a calculated one from the Materials Project"}, "ground_state": {"method": "r²SCAN", "program": "dft", "energy_above_hull_meV_per_atom": 37, "magnetic_order": "none"}, "notes_on_the_results": {"notes": ["The plasma frequency is 5.67 eV in the ab plane and 4.45 along c, with a root mean square of 5.29. On their own k-mesh, these sums have 0.46 states per eV and atom at the Fermi level.", "The resistivity times λ is 12.4 × 10⁻¹⁶ Ω m² in the ab plane and 18.4 along c, with a harmonic mean of 13.9."]}, "run_times": {"this_property": ["r²SCAN single point with band energies, 12 runs (16 atoms, 144 k-points): from 9 s (bands at 24 k-points) to 68 s (bands at 1,001 k-points) on 16 vCPUs (AMD EPYC), summing to 8.8 min.", "BoltzTraP2, band interpolation and Boltzmann transport, 6 runs (16 atoms, 10 bands): from 6 s (24 irreducible k-points) to 51 s (2,002 irreducible k-points) on 4 vCPUs (AMD EPYC), summing to 99 s.", "Together these used 2.5 vCPU-hours."]}}